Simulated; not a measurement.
{"formula": "C7H3NF2", "space_group": "P-1", "property": "effective masses", "method": {"name": "r²SCAN+rVV10 without spin–orbit coupling or phonons, as the bare bands' conductivity masses, averaged over each edge's carriers at 300 K", "program": "The DFT code and BoltzTraP2 26.3.1"}, "notes": ["A carrier's mass is the harmonic mean over directions.", "The distance to the next band is the least at one k-point, among the states within 0.1 eV of the edge.", "Coordinates of k are in the reciprocal axes of the conventional cell.", "The remaining notes are on the crystal's structure and ground state.", "In a crystal of molecules, the gap in r²SCAN+rVV10 was typically 35 to 45% narrower than by G₀W₀ in our tests."], "structure": {"cell": {"a": 6.468, "b": 7.084, "c": 7.225, "alpha": 111.2, "beta": 105.17, "gamma": 100.83}, "sites": [["C", "2i", 0.2308, 0.2375, 0.2602], ["C", "2i", 0.2319, 0.4365, 0.3886], ["C", "2i", 0.2457, 0.2034, 0.0626], ["C", "2i", 0.248, 0.6039, 0.3283], ["C", "2i", 0.253, 0.807, 0.4664], ["C", "2i", 0.2584, 0.3631, 0.9933], ["C", "2i", 0.2601, 0.5605, 0.127], ["H", "2i", 0.219, 0.1142, 0.3154], ["H", "2i", 0.2467, 0.0489, 0.9587], ["H", "2i", 0.2667, 0.3335, 0.8383], ["N", "2i", 0.2587, 0.9734, 0.5809], ["F", "2i", 0.2206, 0.4769, 0.581], ["F", "2i", 0.2719, 0.7174, 0.0651]], "relaxed_in": "r²SCAN+rVV10", "starting_structure": "a measured one from the Crystallography Open Database"}, "values": {"electron_mass_mₑ": 3.2, "electron_masses_by_direction_mₑ": {"at 14° from [011]": 1.5, "at 19° from the normal to the bc plane": 6.0, "at 13° from [01−1]": 9.8}, "electron_density_of_states_mass_mₑ": 6.3, "effective_density_of_conduction_states_at_300_K_per_cm3": 3.9e+20, "conduction_bottom_at": "near k = (−0.57, 0.11, 0.37)", "distance_to_the_next_conduction_band_eV": 0.12, "hole_mass_mₑ": 5.9, "hole_masses_by_direction_mₑ": {"at 2° from c": 2.7, "at 22° from the normal to the bc plane": 9.6, "at 14° from [1−10]": 25}, "hole_density_of_states_mass_mₑ": 8.4, "effective_density_of_valence_states_at_300_K_per_cm3": 6.1e+20, "valence_top_at": "near k = (0.23, 0.3, −0.03)", "distance_to_the_next_valence_band_eV": 0.1}, "ground_state": {"method": "r²SCAN+rVV10", "program": "dft", "energy_above_hull_meV_per_atom": 376, "magnetic_order": "none"}, "notes_on_the_results": {"notes": ["The remaining notes are on the crystal's structure and ground state.", "Its volume ends 8% smaller than in the measured structure from which it began. The calculation leaves out thermal and zero-point expansion."], "on_the_method": {"known_error": "We have no test on crystals of molecules or on bands as narrow as its electrons' and holes', whose masses depend strongly on the functional, and whose real carriers often hop as small polarons."}}, "run_times": {"this_property": ["r²SCAN+rVV10 single point with band energies, 6 runs (26 atoms, 36 k-points): from 4 s (bands at 2 k-points) to 13 s (bands at 294 k-points) on 16 vCPUs (AMD EPYC), summing to 54 s.", "BoltzTraP2, band interpolation and Boltzmann transport (26 atoms, 5 bands, 429 irreducible k-points): 6 s on 4 vCPUs (AMD EPYC).", "Together these used 15 vCPU-minutes."]}}